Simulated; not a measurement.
{"formula": "CuFeBr4", "space_group": "I-4", "property": "relaxed structure and formation energy", "method": {"name": "r²SCAN+U+rVV10 (U = 2.5 eV on Fe)", "program": "dft", "known_error": "On oxides and halides with a U in our tests, it missed measured formation enthalpies by 0.03 eV per atom and volumes by 2% on average. Its competing phases and elements may have used any of our builds. Put on one zero, their energies agreed within 0.13 meV per atom in nine of ten, but about one magnetic run in fifty ended in another state."}, "notes": ["A learned potential took the relaxation's first steps, and DFT finished it. No distortion of lower symmetry was looked for, except any that an order of spins or orbitals brings, so the crystal may be unstable against one.", "The hull is built from a list of measured and predicted phases of these elements, in the same method. Most of those were relaxed by a learned potential and then loosely by DFT, which in a few left the potential's cell as it was.", "The energies of the metals with a U, and of O₂, F₂ and Cl₂, each have a shift that is fitted to measured formation enthalpies.", "The formation energy is relative to fcc Cu, Fe's fitted energy and solid Br₂.", "Our list of phases has no other structure of this formula, so none was compared.", "r²SCAN binds monovalent Cu in halides too weakly against divalent Cu and the metal, by 0.3 to 0.5 eV for each Cu atom in our tests against measurement. So it makes the real CuCl, CuBr and CuI unstable, and halides with less Cu too stable.", "Its gap is called direct or indirect in the zone of the magnetic cell, which is twice as large as the crystal's primitive cell and folds its bands.", "In our tests on five chlorides and bromides, the gap in r²SCAN with a U was up to 1.5 eV too narrow.", "r²SCAN+U+rVV10 can choose the wrong magnetic order, or give one to a crystal that really has none."], "structure": {"cell": {"a": 5.586, "c": 10.676}, "sites": [["Cu", "2a", 0, 0, 0], ["Fe", "2c", 0, 0.5, 0.25], ["Br", "8g", 0.253, 0.2563, 0.1251]], "relaxed_in": "r²SCAN+U+rVV10 (U = 2.5 eV on Fe)", "before_relaxation": {"source": "a calculated one from the Open Quantum Materials Database", "space_group": "I-4", "cell": {"a": 5.987, "c": 10.646}, "sites": [["Cu", "2a", 0, 0, 0], ["Fe", "2c", 0, 0.5, 0.25], ["Br", "8g", 0.2218, 0.2579, 0.1253]]}}, "values": {"formation_energy_eV_per_atom": -0.56, "energy_above_hull_meV_per_atom": 70, "band_gap_eV": 1.08, "gap_is_direct": false, "least_direct_gap_eV": 1.1, "density_g_per_cm3": 4.38, "volume_Å3_per_atom": 27.76, "magnetic_order": "antiferromagnetic", "kind_of_order_is_decided_in_this_method": true, "net_moment_μB_per_formula_unit": 0.0, "dimensions_of_bonding": 3, "is_polar": false, "nearest_neighbours_Å": {"Fe–Br": 2.37, "Cu–Br": 2.41}, "neighbours": {"Cu": "4 Br at 2.41 Å [CuBr₄ tetrahedron]", "Fe": "4 Br at 2.37 Å [FeBr₄ tetrahedron]", "Br": "1 Fe at 2.37 Å and 1 Cu at 2.41 Å (Fe–Br–Cu 108°)"}, "shortest_distances_of_other_pairs_Å": {"Cu–Fe": 3.86}, "lowest_mixture_of_other_formulas": [{"formula": "CuBr2", "space_group": "C2/m", "share_of_atoms": 0.5, "formation_energy_eV_per_atom": -0.422, "structure_is_from": "the Materials Project"}, {"formula": "FeBr2", "space_group": "P-3m1", "share_of_atoms": 0.5, "formation_energy_eV_per_atom": -0.838, "structure_is_from": "the Materials Project"}], "energy_above_that_mixture_meV_per_atom": 70}, "notes_on_the_results": {"notes": ["Through its 4 Br, Cu shares corners with 4 Fe. Through its 4 Br, Fe shares corners with 4 Cu.", "Occupations of the d shells' natural orbitals, out of 1 for each spin, with U = 2.5 eV on Fe: Fe, majority 1.00 × 5 and minority 0.31, 0.26 × 2, 0.13 × 2."]}, "run_times": {"relaxation_and_ground_state": ["The learned potential PET-OMat, first guess at the structure, which DFT may not use (6 atoms): 9 s on 4 vCPUs (Intel Xeon).", "r²SCAN+U+rVV10 single point, 7 runs (spin-polarised): from 9 s (6 atoms, 4×4×4 k-mesh) to 30 s (6 atoms, 256 k-points) on 4 vCPUs (Intel Xeon), summing to 2.2 min.", "r²SCAN+U+rVV10 single point, 3 runs (12 atoms, spin-polarised): from 11 s (64 k-points, light settings) to 16 s (128 k-points) on 16 vCPUs (AMD EPYC), summing to 42 s.", "r²SCAN+U+rVV10 relaxation, 2 runs (6 atoms, spin-polarised): 10 s (5×5×5 k-mesh, 6 steps) and 11 s (128 k-points, 2 steps) on 16 vCPUs (AMD EPYC).", "r²SCAN+U+rVV10 single point (6 atoms, 75 k-points, light settings): 19 s on 4 vCPUs (Intel Xeon).", "r²SCAN+U+rVV10 single point with band energies, 2 runs (12 atoms, 128 k-points, spin-polarised): 26 s (bands at 21 k-points) and 38 s (bands at 50 k-points) on 16 vCPUs (AMD EPYC).", "Together these used 45 vCPU-minutes."]}}